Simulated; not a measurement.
{"formula": "CsOH·3H2O", "space_group": "P2_1/c", "property": "point defect", "of": {"defect": "interstitial Cs"}, "method": {"name": "r²SCAN+rVV10 supercell at one k-point, searched from several starting structures in PBEsol, corrected for its size, and set against HSE06's band edges", "program": "VASP 6.6.1, with our DFT code for the band edges and the permittivity, and pydefect 0.10.1 for the correction"}, "notes": ["Charges from +1 to −1 were calculated, in a supercell of 96 atoms whose images lie 10.4 Å apart. There, at one mean-value k-point, away from Γ, VASP relaxed six defect structures with PBEsol, and then, with r²SCAN+rVV10, the best at each charge that the defect held. A relaxation stops, often at its first step in the second functional, once it is predicted to gain under 4 meV more in the first or 8 meV in the second, and that gain is counted. One that runs out of steps may have up to 50 meV left. The size correction (after Kumagai and Oba) uses a static permittivity of 6.7 to 7.7 by axis.", "Only its likeliest places were calculated, so a lower one may have been missed. Only the nearest neighbours are listed, so longer bonds may be left out. HSE06 often makes so wide a gap too narrow, by a few tenths of an eV or, in the widest, by over 2 eV, so levels may lie further from one edge or both than is given, and one just inside the true gap may be missed. The edges' error also passes into the formation energies of charged states, and of those with a shallow or localised carrier.", "The remaining notes are on the crystal's structure and ground state.", "The gap in r²SCAN+rVV10 is typically 20 to 30% too narrow, by our tests."], "structure": {"cell": {"a": 8.597, "b": 5.923, "c": 12.125, "beta": 127.78}, "sites": [["Cs", "4e", 0.1822, 0.1578, 0.2428], ["O", "4e", 0.002, 0.7067, 0.0973], ["O", "4e", 0.2696, 0.6281, 0.4361], ["O", "4e", 0.3042, 0.5345, 0.111], ["O", "4e", 0.4957, 0.1831, 0.1369], ["H", "4e", 0.1129, 0.1207, 0.4807], ["H", "4e", 0.1152, 0.6448, 0.1048], ["H", "4e", 0.3013, 0.6491, 0.0518], ["H", "4e", 0.3419, 0.5129, 0.5102], ["H", "4e", 0.3532, 0.6577, 0.4073], ["H", "4e", 0.4294, 0.6295, 0.263], ["H", "4e", 0.4235, 0.1724, 0.6268]], "relaxed_in": "r²SCAN+rVV10", "starting_structure": "a measured one from the Crystallography Open Database"}, "values": {"host_band_gap_eV": 6.51, "stable_charges": [1, 0], "transition_levels": [{"charges": "+1/0", "above_valence_band_eV": 6.39, "below_conduction_band_eV": 0.12, "kind": "shallow donor"}], "formation_energy_with_fermi_level_at_valence_band_top_eV": {"+1": -1.81, "0": 4.58}, "formation_energy_with_fermi_level_in_mid_gap_eV": 1.45, "growth_for_these_energies": {"favours_the_defect": "most", "chemical_potentials_from_elements_at_0_K_eV": {"Cs": -2.23}, "in_equilibrium_with": ["H₂ gas at 1000 K and 1 bar", "solid CsOH·2H₂O from the Materials Project"]}, "opposite_growth": {"chemical_potentials_from_elements_at_0_K_eV": {"Cs": -2.92}, "in_equilibrium_with": ["O₂ gas at 1000 K and 1 bar", "solid H₂O from the Materials Project"], "adds_to_formation_energy_eV": 0.69}}, "ground_state": {"method": "r²SCAN+rVV10", "program": "our DFT code", "energy_above_hull_meV_per_atom": 0, "magnetic_order": "none"}, "notes_on_the_results": {"notes": ["Aligned by the mean electrostatic potential, HSE06's valence-band top lies 0.78 eV below r²SCAN+rVV10's, and its conduction-band bottom 0.38 eV above r²SCAN+rVV10's, whose gap is 5.35 eV with the supercell's settings. Unless it is said below, a deep level stays put while those edges move, so its depth changes by that edge's shift.", "The level (+1/0) is shallow: no deeper state of its electron was found by a search that began in PBEsol, and a hydrogen-like model with a calculated band mass of 0.46 free-electron masses binds it by roughly 0.12 eV.", "At a charge of +1, it has 12 H at 2.72 to 3.65 Å, 5 O at 2.88 to 3.24 Å and 2 Cs at 3.41 to 3.70 Å, and one O atom has moved 1.4 Å away from it.", "From its element at 0 K, whatever else that would form, it costs 2.23 eV less.", "H₂ and O₂ are taken as no richer than at 1000 K and 1 bar, and all else is at 0 K. With the Fermi level less than 1.81 eV above the valence-band top its energy is below zero, so it would form until it had pushed the Fermi level back.", "The remaining notes are on the crystal's structure and ground state.", "Its volume ends 6% smaller than in the measured structure from which it began. The calculation leaves out thermal and zero-point expansion."], "on_the_method": {"known_error": "This sort of defect wasn't checked systematically, but donors' levels deeper than 0.1 eV were 0.4 eV from measured ones on average, and anion vacancies' 0.6 eV; formation energies were 0.5 eV off for Schottky and Frenkel pairs, nearly all in halides, and a like calculation of neutral oxygen vacancies was 0.8 eV off."}}, "run_times": {"this_property": ["Our DFT code, r²SCAN single point, 2 runs (48 atoms): 7 s (24 k-points) and 13 s (80 k-points) on 16 vCPUs (AMD EPYC).", "Our DFT code, r²SCAN single point with band energies, 2 runs (48 atoms, 24 k-points): 8 s (bands at 21 k-points) and 16 s (bands at 72 k-points) on 16 vCPUs (AMD EPYC).", "Our DFT code, HSE06 single point with band energies (48 atoms, 12 k-points, bands at 2 k-points): 1.9 min on 16 vCPUs (AMD EPYC).", "Our DFT code, r²SCAN single point with band energies (48 atoms, 48 k-points, bands at 4 k-points): 9 s on 16 vCPUs (AMD EPYC).", "Our DFT code, r²SCAN DFPT Γ-point phonons, permittivity and Born charges with their ground state (48 atoms, 24 k-points, further k-points of its own for the field's response): 74 s on 16 vCPUs (AMD EPYC).", "pydefect, finite-size charge corrections, 6 runs: 2 to 3 s each on 4 vCPUs (AMD EPYC), summing to 16 s.", "Its runs, timed or not, include those on the perfect crystal, and any on an element, but not those behind its hull of competing phases."]}}